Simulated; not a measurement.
{"formula": "Dy3InN", "space_group": "Pm-3m", "property": "surface energy and work function", "of": {"face": "(1 1 1)", "termination": "half a plane of N, with Dy3In at 1.38 Å beneath it as cut"}, "method": {"name": "r²SCAN on a slab", "program": "our DFT code", "known_error": "In our r²SCAN tests, work functions were 0.2 eV too low on average and up to 0.7 (37 faces of 16 crystals), and five elements' mean surface energies within 21% of measurement; compounds' are untested."}, "notes": ["The surface stress is rough: in our test on one face of a metal, it went from 0.8 to 1.9 N/m with the mesh and the thickness.", "The cut leaves half of one plane on each side, and a face that ends in a whole plane can have very different values.", "The cut breaks 15.1 Dy–Dy (3.39 Å), 15.1 Dy–In (3.39 Å) and 7.5 Dy–N (2.40 Å) bonds per nm², for the two new faces together.", "The slab is bare and stoichiometric. A learned potential (PET-OMat) chose its cut and starting positions, from which r²SCAN relaxed it. A reconstruction may have been missed, and no other thickness was tried.", "The remaining notes are on the crystal's structure and ground state.", "Dy is calculated as trivalent, with its 4f electrons held in the core, so their moment and levels are left out. Its PAW file is pslibrary's, regenerated with an added f projector that was set by agreement with VASP."], "structure": {"cell": {"a": 4.791}, "sites": [["Dy", "3c", 0, 0.5, 0.5], ["In", "1a", 0, 0, 0], ["N", "1b", 0.5, 0.5, 0.5]], "relaxed_in": "r²SCAN", "starting_structure": "a measured one from the Crystallography Open Database", "slab": {"atoms": 60, "thickness_A": 16.6, "surface_cell": {"a": 6.78, "b": 11.74, "gamma": 90.0}}}, "values": {"surface_energy_J_per_m2": 1.52, "work_function_eV": 3.93, "tensile_surface_stress_averaged_over_directions_N_per_m": 0.5, "outer_atoms_move_out_from_slab_middle_A": {"N": -0.43}}, "ground_state": {"method": "r²SCAN", "program": "our DFT code", "energy_above_hull_meV_per_atom": 0, "magnetic_order_without_4f_moments": "none"}, "notes_on_the_results": {"notes": ["Another cut of this face gives 1.55 J/m², as the mean of its two sides."]}, "run_times": {"this_property": ["The learned potential PET-OMat, first guess at the structure, which DFT may not use (5 atoms): 10 s on 4 vCPUs (AMD EPYC).", "The learned potential PET-OMat, screening and relaxations of candidate slabs, 3 runs (at most 112 atoms): from 44 s (1 face) to 1.7 min (7 faces) on 16 vCPUs (AMD EPYC), summing to 3.2 min.", "Our DFT code, r²SCAN relaxation in a fixed cell, 5 runs (cell with vacuum, 5 steps): from 17 s (15 atoms, 64 k-points) to 1.7 min (60 atoms, 24 k-points) on 16 vCPUs (AMD EPYC), summing to 4.3 min.", "Our DFT code, r²SCAN single point, 4 runs: from 20 s (5 atoms, 2,016 k-points) to 78 s (15 atoms, 144 k-points, cell with vacuum) on 4 vCPUs (AMD EPYC), summing to 3.0 min.", "Our DFT code, r²SCAN single point, 5 runs: from 15 s (10 atoms, 960 k-points) to 2.2 min (60 atoms, 40 k-points, cell with vacuum) on 16 vCPUs (AMD EPYC), summing to 5.4 min.", "Together these used 3.7 vCPU-hours.", "These runs were for 5 cuts of its faces together."]}}